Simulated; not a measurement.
{"formula": "Ca3H5Cl", "space_group": "Cmcm", "property": "refractive index and optical absorption", "method": {"name": "r²SCAN by independent particles, moved to HSE06's gap, without excitons, local fields, phonons or spin–orbit coupling", "program": "dft", "known_error": "In our tests on 54 crystals with direct gaps over 1.2 eV, it missed the refractive index measured below the gap by 3% on average, while Abbe numbers were about a quarter too high, and absorption near the edge was often only half the measured."}, "notes": ["The onsets share the error of HSE06's gap. In our tests on 150 semiconductors to which it gave 1 to 4 eV, HSE06 missed the measured gap by 0.3 eV on average, and was up to about 1 eV too narrow in ionic ones.", "The remaining notes are on the crystal's structure and ground state.", "The gap in r²SCAN is typically 20 to 30% too narrow, by our tests."], "caution": "Some of these results are doubtful; see the notes after them.", "structure": {"cell": {"a": 3.733, "b": 12.44, "c": 10.644}, "sites": [["Ca", "4c", 0, 0.0805, 0.25], ["Ca", "8f", 0, 0.3758, 0.0427], ["H", "4a", 0, 0, 0], ["H", "8f", 0, 0.1933, 0.0694], ["H", "8f", 0, 0.4574, 0.64], ["Cl", "4c", 0, 0.8469, 0.25]], "relaxed_in": "r²SCAN", "starting_structure": "a calculated one from the Alexandria database"}, "values": {"refractive_index_at_long_wavelengths": 1.94, "electronic_permittivity": 3.77, "refractive_index_at_589_nm": 2.01, "refractive_index_at_589_nm_by_polarisation": {"along a": 2.01, "along b": 1.99, "along c": 2.02}, "birefringence_at_long_wavelengths": 0.024, "birefringence_at_589_nm": 0.032, "abbe_number": 18, "onset_of_direct_absorption_at_1_per_μm_eV": 3.89, "onset_above_band_gap_eV": 0.92, "onset_of_direct_absorption_at_10_per_μm_eV": 4.2, "direct_absorption_at_589_nm_per_μm": 0, "efficiency_of_an_ideal_solar_cell_0.5_μm_thick_by_direct_absorption_percent": 0.3}, "ground_state": {"method": "r²SCAN", "program": "dft", "energy_above_hull_meV_per_atom": 26, "magnetic_order": "none"}, "notes_on_the_results": {"notes": ["Every transition is moved up by 0.50 eV, which makes the least direct gap 3.28 eV, as in HSE06. The band gap in HSE06 is 2.97 eV, and without phonons nothing is absorbed between the two.", "The transition across r²SCAN's least direct gap, at Γ, is weak: its Kane energy 2|p|²/m is 0.02 eV, as a mean over polarisations (0.00 along a, 0.00 along b and 0.07 along c). The first transition at that point whose mean Kane energy is 1 eV or more lies 0.66 eV higher.", "Direct absorption that is under 1 per μm, but can still matter in a thick piece, begins at the least direct gap of 3.28 eV.", "Some polarisation reaches 1 per μm at 3.59 eV, but from 3.61 to 3.85 eV none does, and only at 4.23 eV do they all. By axis, it is first reached at 4.23 eV along a, 4.09 eV along b and 3.59 eV along c. In between, the strongest absorption falls back to 0.63 per μm, at 3.82 eV.", "Up to 10 eV, the mean ε₂, smoothed by 0.1 eV, has peaks of 4.4 at 5.8 eV and 5.0 at 6.6 eV.", "Sunlight (AM1.5G) offers 2.0 mA/cm² above the band gap of 2.97 eV, of which a film 500 nm thick on a mirror, with no reflection at its front, absorbs 0.1 by direct transitions. With only the radiative loss of a perfect absorber with that gap, a film's efficiency would be 0.3%. With so indirect a gap a real film also absorbs with a phonon's help, as silicon does, and could be far more efficient.", "A weaker band lies below the main absorption, and the onset at 1 per μm may be either's."]}, "run_times": {"this_property": ["HSE06 single point with band energies (18 atoms, 48 k-points, bands at 1 k-point): 16 s on 16 vCPUs (AMD EPYC).", "r²SCAN single point with independent-particle optics (18 atoms, 80 k-points, 40-point k-mesh for the optics, 126 bands, k·p interpolation between the k-points): 61 s on 4 vCPUs (AMD EPYC).", "r²SCAN single point with independent-particle optics (18 atoms, 80 k-points, 1 k-point for the optics, 59 empty bands): 13 s on 4 vCPUs (AMD EPYC).", "Together these used 9.2 vCPU-minutes."]}}